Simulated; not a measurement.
{"material": "amorphous Ge₀.₆Mg₀.₄O₁.₆ on 4H-SiC", "family": "amorphous insulators on GaN and silicon carbide", "design": {"channel": "4H-SiC", "host": "Ge", "guest": "Mg", "share": 0.4, "nitrogen": 0}, "what": "one periodic stack of amorphous Ge₀.₆Mg₀.₄O₁.₆ and 4H-SiC(0001), with two interfaces", "formula": "Mg17C120Ge26H24O81Si120", "method": "Quenched from the melt with the learned potential PET-MAD, and partly relaxed in r²SCAN with the channel's inner planes held. The barriers use this stack's line-up, HSE06 edges for the channel, and dielectric-dependent PBE0 edges for the vibrating glass. The channel is two mirrored halves, whose backs are capped with hydrogen and face each other across a gap.", "check_against_measurements": {"summary": "Barriers for holes were compared with 18 photoemission values from three groups, mostly of simple oxides on GaN. A change of insulator within one group's values was 0.63 eV off, against 1.03 eV for predicting no change, but among the metal oxides alone it was hardly better than predicting no change. Barriers for electrons failed the same check (1.6 eV off, no better than no change), and oxynitrides, the interface's own dipole and the other properties are unchecked.", "properties": {"barrier for holes": {"bar": "missed, with an error in a change of 0.63 eV, where 0.5 was allowed and predicting no change gives 1.03", "least_change_taken_as_resolved": "0.65 eV"}}, "failed": {"barrier for electrons": "an error in a change of 1.63 eV, against a bar of 0.50 and 1.60 for predicting no change"}}, "known_limit": "Against 12 measured cases on GaN and SiC, ten of this method's conduction edges were within about 0.8 eV, as often high as low. MgO's was about 3 eV too low, and that of an oxide of Al and Ti 1.5 eV too high. So a change in the barrier for electrons between insulators was no better than predicting none.", "caveats": ["By our own rule, a cell is partly crystallised if its cations' strongest Bragg peak is over half a perfect crystal's. Glassy ones have 0.15 to 0.4 of it, and some lie between.", "The hybrid's gaps of these glasses can miss those of real films by about 2 eV either way. Silica's is 9.9 eV against a measured 8.9 (Afanas'ev and Stesmans, 2000), and MgO's barriers on GaN are 2.3 eV for holes and 0.1 for electrons, against a measured 1.2 and 2.8 (Supardan and colleagues, 2019)."], "quench_ps": 13.8, "partly_crystallised": false, "strongest_bragg_peak_of_the_cations": 0.236, "barriers_ev": {"electrons": 0.072, "holes": 2.892}, "r2scan_gap_at_one_k_point_ev": 1.224, "largest_force_left_ev_angstrom": 0.372, "structure_from_learned_potential": {"lattice_angstrom": [[9.228, 5.328, 0.0], [-9.228, 5.328, 0.0], [0.0, 0.0, 45.07]], "sites_fractional": [["Si", 0.9989, 0.5092, 0.61], ["Si", 0.1661, 0.8315, 0.6073], ["Si", 0.9994, 0.0, 0.6078], ["Si", 0.1658, 0.3336, 0.6094], ["Si", 0.3292, 0.6631, 0.6098], ["Si", 0.341, 0.17, 0.6091], ["Si", 0.4967, 0.5024, 0.6089], ["Si", 0.6705, 0.8378, 0.6084], ["Si", 0.4983, 0.9996, 0.5996], ["Si", 0.6657, 0.3396, 0.6095], ["Si", 0.8277, 0.6689, 0.6067], ["Si", 0.8337, 0.1689, 0.6091], ["C", 0.1659, 0.6668, 0.5939], ["C", 0.3316, 0.0002, 0.5935], ["C", 0.1695, 0.1666, 0.5955], ["C", 0.3303, 0.4991, 0.594], ["C", 0.4994, 0.8327, 0.5948], ["C", 0.501, 0.3367, 0.5942], ["C", 0.6629, 0.6694, 0.5934], ["C", 0.835, 0.0046, 0.5936], ["C", 0.6661, 0.1696, 0.5952], ["C", 0.8316, 0.5025, 0.5943], ["C", 0.9993, 0.8338, 0.594], ["C", 0.9982, 0.3377, 0.5959], ["Si", 0.1658, 0.6654, 0.5524], ["Si", 0.3322, 0.0001, 0.5512], ["Si", 0.1675, 0.1672, 0.5529], ["Si", 0.3323, 0.4993, 0.5527], ["Si", 0.4997, 0.832, 0.5518], ["Si", 0.5001, 0.3346, 0.5526], ["Si", 0.6658, 0.6669, 0.5521], ["Si", 0.8342, 0.001, 0.5522], ["Si", 0.6675, 0.1681, 0.5518], ["Si", 0.833, 0.5005, 0.5525], ["Si", 0.9995, 0.8331, 0.5521], ["Si", 0.0002, 0.3347, 0.5532], ["C", 0.1667, 0.5, 0.5383], ["C", 0.3333, 0.8333, 0.5383], ["C", 0.1667, 1.0, 0.5383], ["C", 0.3333, 0.3333, 0.5383], ["C", 0.5, 0.6667, 0.5383], ["C", 0.5, 0.1667, 0.5383], ["C", 0.6667, 0.5, 0.5383], ["C", 0.8333, 0.8333, 0.5383], ["C", 0.6667, 1.0, 0.5383], ["C", 0.8333, 0.3333, 0.5383], ["C", 0.0, 0.6667, 0.5383], ["C", 0.0, 0.1667, 0.5383], ["Si", 0.1667, 0.5, 0.4963], ["Si", 0.3333, 0.8333, 0.4963], ["Si", 0.1667, 1.0, 0.4963], ["Si", 0.3333, 0.3333, 0.4963], ["Si", 0.5, 0.6667, 0.4963], ["Si", 0.5, 0.1667, 0.4963], ["Si", 0.6667, 0.5, 0.4963], ["Si", 0.8333, 0.8333, 0.4963], ["Si", 0.6667, 1.0, 0.4963], ["Si", 0.8333, 0.3333, 0.4963], ["Si", 0.0, 0.6667, 0.4963], ["Si", 0.0, 0.1667, 0.4963], ["C", 0.1667, 0.6667, 0.4823], ["C", 0.3333, 0.0, 0.4823], ["C", 0.1667, 0.1667, 0.4823], ["C", 0.3333, 0.5, 0.4823], ["C", 0.5, 0.8333, 0.4823], ["C", 0.5, 0.3333, 0.4823], ["C", 0.6667, 0.6667, 0.4823], ["C", 0.8333, 0.0, 0.4823], ["C", 0.6667, 0.1667, 0.4823], ["C", 0.8333, 0.5, 0.4823], ["C", 0.0, 0.8333, 0.4823], ["C", 0.0, 0.3333, 0.4823], ["Si", 0.1667, 0.6667, 0.4404], ["Si", 0.3333, 0.0, 0.4404], ["Si", 0.1667, 0.1667, 0.4404], ["Si", 0.3333, 0.5, 0.4404], ["Si", 0.5, 0.8333, 0.4404], ["Si", 0.5, 0.3333, 0.4404], ["Si", 0.6667, 0.6667, 0.4404], ["Si", 0.8333, 0.0, 0.4404], ["Si", 0.6667, 0.1667, 0.4404], ["Si", 0.8333, 0.5, 0.4404], ["Si", 0.0, 0.8333, 0.4404], ["Si", 0.0, 0.3333, 0.4404], ["C", 1.0, 0.5, 0.4266], ["C", 0.1667, 0.8333, 0.4266], ["C", 0.0, 0.0, 0.4266], ["C", 0.1667, 0.3333, 0.4266], ["C", 0.3333, 0.6667, 0.4266], ["C", 0.3333, 0.1667, 0.4266], ["C", 0.5, 0.5, 0.4266], ["C", 0.6667, 0.8333, 0.4266], ["C", 0.5, 1.0, 0.4266], ["C", 0.6667, 0.3333, 0.4266], ["C", 0.8333, 0.6667, 0.4266], ["C", 0.8333, 0.1667, 0.4266], ["Si", 1.0, 0.5, 0.3846], ["Si", 0.1667, 0.8333, 0.3846], ["Si", 0.0, 0.0, 0.3846], ["Si", 0.1667, 0.3333, 0.3846], ["Si", 0.3333, 0.6667, 0.3846], ["Si", 0.3333, 0.1667, 0.3846], ["Si", 0.5, 0.5, 0.3846], ["Si", 0.6667, 0.8333, 0.3846], ["Si", 0.5, 1.0, 0.3846], ["Si", 0.6667, 0.3333, 0.3846], ["Si", 0.8333, 0.6667, 0.3846], ["Si", 0.8333, 0.1667, 0.3846], ["C", 0.1667, 0.6667, 0.3706], ["C", 0.3333, 0.0, 0.3706], ["C", 0.1667, 0.1667, 0.3706], ["C", 0.3333, 0.5, 0.3706], ["C", 0.5, 0.8333, 0.3706], ["C", 0.5, 0.3333, 0.3706], ["C", 0.6667, 0.6667, 0.3706], ["C", 0.8333, 0.0, 0.3706], ["C", 0.6667, 0.1667, 0.3706], ["C", 0.8333, 0.5, 0.3706], ["C", 0.0, 0.8333, 0.3706], ["C", 0.0, 0.3333, 0.3706], ["H", 0.1667, 0.6667, 0.3468], ["H", 0.3333, 0.0, 0.3468], ["H", 0.1667, 0.1667, 0.3468], ["H", 0.3333, 0.5, 0.3468], ["H", 0.5, 0.8333, 0.3468], ["H", 0.5, 0.3333, 0.3468], ["H", 0.6667, 0.6667, 0.3468], ["H", 0.8333, 0.0, 0.3468], ["H", 0.6667, 0.1667, 0.3468], ["H", 0.8333, 0.5, 0.3468], ["H", 0.0, 0.8333, 0.3468], ["H", 0.0, 0.3333, 0.3468], ["Si", 0.0038, 0.5036, 0.9996], ["Si", 0.1723, 0.8372, 0.9992], ["Si", 0.0017, 0.9978, 0.9976], ["Si", 0.1692, 0.3358, 0.0003], ["Si", 0.3372, 0.6656, 0.0001], ["Si", 0.3355, 0.1695, 0.0005], ["Si", 0.4996, 0.4999, 0.0027], ["Si", 0.6677, 0.8269, 0.9985], ["Si", 0.5063, 0.0001, 0.9998], ["Si", 0.6627, 0.3317, 0.9993], ["Si", 0.8313, 0.6634, 0.0004], ["Si", 0.8326, 0.1671, 0.9971], ["C", 0.1707, 0.6692, 0.0135], ["C", 0.3371, 0.0028, 0.0137], ["C", 0.166, 0.1661, 0.0133], ["C", 0.3333, 0.4994, 0.0151], ["C", 0.5034, 0.8311, 0.0137], ["C", 0.4999, 0.3336, 0.0149], ["C", 0.6675, 0.6644, 0.015], ["C", 0.834, 0.9996, 0.0115], ["C", 0.6706, 0.1694, 0.0134], ["C", 0.8334, 0.4979, 0.0132], ["C", 0.0008, 0.8317, 0.0131], ["C", 0.0002, 0.3333, 0.0126], ["Si", 0.1675, 0.6674, 0.0555], ["Si", 0.3339, 0.0004, 0.0555], ["Si", 0.1661, 0.1662, 0.0555], ["Si", 0.3331, 0.5, 0.0565], ["Si", 0.5008, 0.8329, 0.0555], ["Si", 0.5, 0.333, 0.0563], ["Si", 0.667, 0.6667, 0.0563], ["Si", 0.8333, 0.0001, 0.0546], ["Si", 0.6679, 0.1673, 0.0553], ["Si", 0.8333, 0.4994, 0.0555], ["Si", 0.0002, 0.8333, 0.0553], ["Si", 0.9994, 0.3329, 0.0552], ["C", 0.1667, 0.5, 0.0697], ["C", 0.3333, 0.8333, 0.0697], ["C", 0.1667, 1.0, 0.0697], ["C", 0.3333, 0.3333, 0.0697], ["C", 0.5, 0.6667, 0.0697], ["C", 0.5, 0.1667, 0.0697], ["C", 0.6667, 0.5, 0.0697], ["C", 0.8333, 0.8333, 0.0697], ["C", 0.6667, 1.0, 0.0697], ["C", 0.8333, 0.3333, 0.0697], ["C", 0.0, 0.6667, 0.0697], ["C", 0.0, 0.1667, 0.0697], ["Si", 0.1667, 0.5, 0.1117], ["Si", 0.3333, 0.8333, 0.1117], ["Si", 0.1667, 1.0, 0.1117], ["Si", 0.3333, 0.3333, 0.1117], ["Si", 0.5, 0.6667, 0.1117], ["Si", 0.5, 0.1667, 0.1117], ["Si", 0.6667, 0.5, 0.1117], ["Si", 0.8333, 0.8333, 0.1117], ["Si", 0.6667, 1.0, 0.1117], ["Si", 0.8333, 0.3333, 0.1117], ["Si", 0.0, 0.6667, 0.1117], ["Si", 0.0, 0.1667, 0.1117], ["C", 0.1667, 0.6667, 0.1257], ["C", 0.3333, 0.0, 0.1257], ["C", 0.1667, 0.1667, 0.1257], ["C", 0.3333, 0.5, 0.1257], ["C", 0.5, 0.8333, 0.1257], ["C", 0.5, 0.3333, 0.1257], ["C", 0.6667, 0.6667, 0.1257], ["C", 0.8333, 0.0, 0.1257], ["C", 0.6667, 0.1667, 0.1257], ["C", 0.8333, 0.5, 0.1257], ["C", 0.0, 0.8333, 0.1257], ["C", 0.0, 0.3333, 0.1257], ["Si", 0.1667, 0.6667, 0.1676], ["Si", 0.3333, 0.0, 0.1676], ["Si", 0.1667, 0.1667, 0.1676], ["Si", 0.3333, 0.5, 0.1676], ["Si", 0.5, 0.8333, 0.1676], ["Si", 0.5, 0.3333, 0.1676], ["Si", 0.6667, 0.6667, 0.1676], ["Si", 0.8333, 0.0, 0.1676], ["Si", 0.6667, 0.1667, 0.1676], ["Si", 0.8333, 0.5, 0.1676], ["Si", 0.0, 0.8333, 0.1676], ["Si", 0.0, 0.3333, 0.1676], ["C", 1.0, 0.5, 0.1814], ["C", 0.1667, 0.8333, 0.1814], ["C", 0.0, 0.0, 0.1814], ["C", 0.1667, 0.3333, 0.1814], ["C", 0.3333, 0.6667, 0.1814], ["C", 0.3333, 0.1667, 0.1814], ["C", 0.5, 0.5, 0.1814], ["C", 0.6667, 0.8333, 0.1814], ["C", 0.5, 1.0, 0.1814], ["C", 0.6667, 0.3333, 0.1814], ["C", 0.8333, 0.6667, 0.1814], ["C", 0.8333, 0.1667, 0.1814], ["Si", 1.0, 0.5, 0.2235], ["Si", 0.1667, 0.8333, 0.2235], ["Si", 0.0, 0.0, 0.2235], ["Si", 0.1667, 0.3333, 0.2235], ["Si", 0.3333, 0.6667, 0.2235], ["Si", 0.3333, 0.1667, 0.2235], ["Si", 0.5, 0.5, 0.2235], ["Si", 0.6667, 0.8333, 0.2235], ["Si", 0.5, 1.0, 0.2235], ["Si", 0.6667, 0.3333, 0.2235], ["Si", 0.8333, 0.6667, 0.2235], ["Si", 0.8333, 0.1667, 0.2235], ["C", 0.1667, 0.6667, 0.2375], ["C", 0.3333, 0.0, 0.2375], ["C", 0.1667, 0.1667, 0.2375], ["C", 0.3333, 0.5, 0.2375], ["C", 0.5, 0.8333, 0.2375], ["C", 0.5, 0.3333, 0.2375], ["C", 0.6667, 0.6667, 0.2375], ["C", 0.8333, 0.0, 0.2375], ["C", 0.6667, 0.1667, 0.2375], ["C", 0.8333, 0.5, 0.2375], ["C", 0.0, 0.8333, 0.2375], ["C", 0.0, 0.3333, 0.2375], ["H", 0.1667, 0.6667, 0.2612], ["H", 0.3333, 0.0, 0.2612], ["H", 0.1667, 0.1667, 0.2612], ["H", 0.3333, 0.5, 0.2612], ["H", 0.5, 0.8333, 0.2612], ["H", 0.5, 0.3333, 0.2612], ["H", 0.6667, 0.6667, 0.2612], ["H", 0.8333, 0.0, 0.2612], ["H", 0.6667, 0.1667, 0.2612], ["H", 0.8333, 0.5, 0.2612], ["H", 0.0, 0.8333, 0.2612], ["H", 0.0, 0.3333, 0.2612], ["Mg", 0.9966, 0.1707, 0.6689], ["O", 0.5938, 0.5027, 0.75], ["O", 0.5134, 0.6558, 0.9174], ["O", 0.4917, 0.3439, 0.6946], ["Mg", 0.8315, 0.3562, 0.6742], ["O", 0.1607, 0.6897, 0.8443], ["O", 0.6739, 0.5672, 0.8541], ["O", 0.411, 0.2608, 0.8678], ["O", 0.4532, 0.1583, 0.918], ["O", 0.4905, 0.5667, 0.8111], ["Mg", 0.109, 0.7937, 0.8737], ["Ge", 0.4544, 0.1819, 0.6789], ["O", 0.5441, 0.7925, 0.8631], ["O", 0.3411, 0.356, 0.9203], ["Ge", 0.6798, 0.6639, 0.9395], ["O", 0.6239, 0.4888, 0.919], ["Ge", 0.2871, 0.0147, 0.7351], ["O", 0.1604, 0.3246, 0.6453], ["Ge", 0.1005, 0.3635, 0.7241], ["O", 0.5169, 0.9983, 0.9649], ["O", 0.1785, 0.8339, 0.643], ["O", 0.2308, 0.745, 0.7783], ["O", 0.7029, 0.1633, 0.8939], ["Ge", 0.8566, 0.8316, 0.6678], ["O", 0.8504, 0.914, 0.8596], ["Ge", 0.3343, 0.5058, 0.9413], ["O", 0.9845, 0.7954, 0.6858], ["O", 0.3568, 0.0534, 0.8044], ["O", 0.7387, 0.0552, 0.7513], ["O", 0.2123, 0.5213, 0.9146], ["Ge", 0.2691, 0.6094, 0.7733], ["O", 0.8626, 0.9797, 0.6927], ["Ge", 0.0478, 0.517, 0.8322], ["O", 0.8723, 0.0762, 0.8162], ["Mg", 0.4917, 0.4605, 0.8819], ["Ge", 0.7131, 0.8527, 0.7161], ["O", 0.2908, 0.1779, 0.748], ["O", 0.0347, 0.9989, 0.7886], ["O", 0.892, 0.5997, 0.7538], ["Ge", 0.0577, 0.536, 0.9267], ["O", 0.7583, 0.6725, 0.7986], ["O", 0.4926, 0.5009, 0.6446], ["O", 0.1935, 0.5027, 0.8075], ["Ge", 0.8281, 0.1783, 0.9216], ["O", 0.9899, 0.3554, 0.8506], ["O", 0.3305, 0.6571, 0.6448], ["Mg", 0.1162, 0.3559, 0.8835], ["O", 0.0523, 0.8666, 0.8354], ["O", 0.784, 0.4827, 0.6985], ["O", 0.8266, 0.1694, 0.6457], ["Ge", 0.6163, 0.0976, 0.7302], ["O", 0.1005, 1.0, 0.9004], ["Ge", 0.0725, 0.7065, 0.6706], ["O", 0.3381, 0.648, 0.9638], ["O", 0.4476, 0.9122, 0.9055], ["Mg", 0.0044, 0.8068, 0.9406], ["O", 0.8221, 0.6609, 0.9637], ["Mg", 0.9259, 0.7946, 0.766], ["Mg", 0.2164, 0.8549, 0.8134], ["Ge", 0.3155, 0.439, 0.8228], ["O", 0.0176, 0.9964, 0.9615], ["O", 0.3053, 0.4451, 0.8604], ["O", 0.9896, 0.5315, 0.6466], ["O", 0.8865, 0.5029, 0.8185], ["Mg", 0.3626, 0.9629, 0.9411], ["O", 0.4413, 0.0057, 0.7457], ["Ge", 0.5293, 0.1687, 0.8142], ["O", 0.2661, 0.4115, 0.7071], ["O", 0.0081, 0.5171, 0.9636], ["O", 0.6264, 0.8282, 0.7975], ["O", 0.5799, 0.1474, 0.8508], ["Ge", 0.2434, 0.111, 0.8709], ["O", 0.6041, 0.1435, 0.6884], ["Ge", 0.5975, 0.6537, 0.776], ["O", 0.9859, 0.9936, 0.6443], ["Mg", 0.4083, 0.3809, 0.7293], ["O", 0.5925, 0.9157, 0.7081], ["O", 0.9391, 0.3683, 0.9107], ["O", 0.4955, 0.5005, 0.9652], ["Mg", 0.669, 0.0017, 0.6689], ["O", 0.6856, 0.8563, 0.644], ["O", 0.0572, 0.2212, 0.7502], ["Ge", 0.7281, 0.5184, 0.8219], ["O", 0.6759, 0.1375, 0.8036], ["Ge", 0.5529, 0.8273, 0.8998], ["O", 0.3397, 0.187, 0.9635], ["O", 0.8363, 0.7814, 0.9146], ["Ge", 0.7383, 0.4653, 0.7362], ["O", 0.3668, 0.1571, 0.6442], ["O", 0.6699, 0.7988, 0.9629], ["O", 0.694, 0.7114, 0.6914], ["Ge", 0.4989, 0.3247, 0.94], ["O", 0.1839, 0.3478, 0.9636], ["Mg", 0.6508, 0.5103, 0.6711], ["O", 0.9642, 0.3, 0.6977], ["O", 0.2697, 0.2972, 0.7981], ["Ge", 0.8981, 0.9558, 0.898], ["Ge", 0.5026, 0.0888, 0.8866], ["O", 0.3039, 0.0384, 0.6967], ["O", 0.7345, 0.9577, 0.9121], ["Ge", 0.9877, 0.9918, 0.8298], ["Mg", 0.0894, 0.6763, 0.7389], ["O", 0.8123, 0.6742, 0.6427], ["O", 0.4238, 0.6154, 0.7578], ["O", 0.9822, 0.155, 0.9073], ["O", 0.1254, 0.1467, 0.8487], ["O", 0.6395, 0.3308, 0.9634], ["Mg", 0.1582, 0.1715, 0.9397], ["O", 0.3034, 0.9813, 0.8709], ["O", 0.8356, 0.1741, 0.9604], ["O", 0.058, 0.686, 0.9115], ["O", 0.125, 0.5058, 0.748], ["O", 0.6716, 0.3464, 0.6454], ["Ge", 0.1554, 0.1687, 0.7727], ["Mg", 0.7877, 0.1841, 0.8463], ["Mg", 0.323, 0.4955, 0.6662], ["O", 0.146, 0.6622, 0.6989], ["O", 0.7452, 0.7961, 0.7503], ["O", 0.1806, 0.8489, 0.963], ["Mg", 0.654, 0.7399, 0.8385], ["Ge", 0.7273, 0.0146, 0.7895], ["O", 0.6814, 0.28, 0.7441], ["O", 0.5945, 0.3526, 0.8066], ["O", 0.121, 0.8765, 0.7457]]}, "structure_after_r2scan": {"lattice_angstrom": [[9.228, 5.328, 0.0], [-9.228, 5.328, 0.0], [0.0, 0.0, 45.07]], "sites_fractional": [["Si", 0.9991, 0.5085, 0.6094], ["Si", 0.1674, 0.8323, 0.607], ["Si", 0.9983, 0.9987, 0.6082], ["Si", 0.1648, 0.3328, 0.6097], ["Si", 0.3276, 0.6633, 0.6095], ["Si", 0.3404, 0.1705, 0.609], ["Si", 0.4969, 0.5037, 0.6091], ["Si", 0.6658, 0.8395, 0.6091], ["Si", 0.4969, 0.9995, 0.5995], ["Si", 0.6654, 0.3406, 0.6095], ["Si", 0.829, 0.6711, 0.6074], ["Si", 0.8332, 0.169, 0.6096], ["C", 0.1651, 0.6669, 0.5936], ["C", 0.3312, 0.0015, 0.5932], ["C", 0.1681, 0.1661, 0.5959], ["C", 0.3297, 0.4989, 0.5943], ["C", 0.496, 0.8319, 0.5941], ["C", 0.5004, 0.3375, 0.5944], ["C", 0.6633, 0.671, 0.5943], ["C", 0.8343, 0.0043, 0.5943], ["C", 0.6657, 0.1697, 0.5955], ["C", 0.8319, 0.5037, 0.5946], ["C", 0.0001, 0.8343, 0.5942], ["C", 0.998, 0.3374, 0.596], ["Si", 0.1657, 0.6654, 0.5522], ["Si", 0.3321, 0.0, 0.551], ["Si", 0.1674, 0.167, 0.553], ["Si", 0.3322, 0.4992, 0.5528], ["Si", 0.499, 0.8318, 0.5515], ["Si", 0.5, 0.3348, 0.5526], ["Si", 0.6659, 0.6674, 0.5526], ["Si", 0.8341, 0.0009, 0.5526], ["Si", 0.6672, 0.1677, 0.5517], ["Si", 0.8329, 0.5009, 0.5526], ["Si", 0.9995, 0.833, 0.5523], ["Si", 0.0002, 0.3343, 0.5532], ["C", 0.1667, 0.5, 0.5383], ["C", 0.3333, 0.8333, 0.5383], ["C", 0.1667, 1.0, 0.5383], ["C", 0.3333, 0.3333, 0.5383], ["C", 0.5, 0.6667, 0.5383], ["C", 0.5, 0.1667, 0.5383], ["C", 0.6667, 0.5, 0.5383], ["C", 0.8333, 0.8333, 0.5383], ["C", 0.6667, 1.0, 0.5383], ["C", 0.8333, 0.3333, 0.5383], ["C", 0.0, 0.6667, 0.5383], ["C", 0.0, 0.1667, 0.5383], ["Si", 0.1667, 0.5, 0.4963], ["Si", 0.3333, 0.8333, 0.4963], ["Si", 0.1667, 1.0, 0.4963], ["Si", 0.3333, 0.3333, 0.4963], ["Si", 0.5, 0.6667, 0.4963], ["Si", 0.5, 0.1667, 0.4963], ["Si", 0.6667, 0.5, 0.4963], ["Si", 0.8333, 0.8333, 0.4963], ["Si", 0.6667, 1.0, 0.4963], ["Si", 0.8333, 0.3333, 0.4963], ["Si", 0.0, 0.6667, 0.4963], ["Si", 0.0, 0.1667, 0.4963], ["C", 0.1667, 0.6667, 0.4823], ["C", 0.3333, 0.0, 0.4823], ["C", 0.1667, 0.1667, 0.4823], ["C", 0.3333, 0.5, 0.4823], ["C", 0.5, 0.8333, 0.4823], ["C", 0.5, 0.3333, 0.4823], ["C", 0.6667, 0.6667, 0.4823], ["C", 0.8333, 0.0, 0.4823], ["C", 0.6667, 0.1667, 0.4823], ["C", 0.8333, 0.5, 0.4823], ["C", 0.0, 0.8333, 0.4823], ["C", 0.0, 0.3333, 0.4823], ["Si", 0.1667, 0.6667, 0.4404], ["Si", 0.3333, 0.0, 0.4404], ["Si", 0.1667, 0.1667, 0.4404], ["Si", 0.3333, 0.5, 0.4404], ["Si", 0.5, 0.8333, 0.4404], ["Si", 0.5, 0.3333, 0.4404], ["Si", 0.6667, 0.6667, 0.4404], ["Si", 0.8333, 0.0, 0.4404], ["Si", 0.6667, 0.1667, 0.4404], ["Si", 0.8333, 0.5, 0.4404], ["Si", 0.0, 0.8333, 0.4404], ["Si", 0.0, 0.3333, 0.4404], ["C", 1.0, 0.5, 0.4266], ["C", 0.1667, 0.8333, 0.4266], ["C", 0.0, 0.0, 0.4266], ["C", 0.1667, 0.3333, 0.4266], ["C", 0.3333, 0.6667, 0.4266], ["C", 0.3333, 0.1667, 0.4266], ["C", 0.5, 0.5, 0.4266], ["C", 0.6667, 0.8333, 0.4266], ["C", 0.5, 1.0, 0.4266], ["C", 0.6667, 0.3333, 0.4266], ["C", 0.8333, 0.6667, 0.4266], ["C", 0.8333, 0.1667, 0.4266], ["Si", 1.0, 0.5, 0.3846], ["Si", 0.1667, 0.8333, 0.3846], ["Si", 0.0, 0.0, 0.3846], ["Si", 0.1667, 0.3333, 0.3846], ["Si", 0.3333, 0.6667, 0.3846], ["Si", 0.3333, 0.1667, 0.3846], ["Si", 0.5, 0.5, 0.3846], ["Si", 0.6667, 0.8333, 0.3846], ["Si", 0.5, 1.0, 0.3846], ["Si", 0.6667, 0.3333, 0.3846], ["Si", 0.8333, 0.6667, 0.3846], ["Si", 0.8333, 0.1667, 0.3846], ["C", 0.1667, 0.6667, 0.3706], ["C", 0.3333, 0.0, 0.3706], ["C", 0.1667, 0.1667, 0.3706], ["C", 0.3333, 0.5, 0.3706], ["C", 0.5, 0.8333, 0.3706], ["C", 0.5, 0.3333, 0.3706], ["C", 0.6667, 0.6667, 0.3706], ["C", 0.8333, 0.0, 0.3706], ["C", 0.6667, 0.1667, 0.3706], ["C", 0.8333, 0.5, 0.3706], ["C", 0.0, 0.8333, 0.3706], ["C", 0.0, 0.3333, 0.3706], ["H", 0.1667, 0.6667, 0.3468], ["H", 0.3333, 0.0, 0.3468], ["H", 0.1667, 0.1667, 0.3468], ["H", 0.3333, 0.5, 0.3468], ["H", 0.5, 0.8333, 0.3468], ["H", 0.5, 0.3333, 0.3468], ["H", 0.6667, 0.6667, 0.3468], ["H", 0.8333, 0.0, 0.3468], ["H", 0.6667, 0.1667, 0.3468], ["H", 0.8333, 0.5, 0.3468], ["H", 0.0, 0.8333, 0.3468], ["H", 0.0, 0.3333, 0.3468], ["Si", 0.0026, 0.5006, 0.0002], ["Si", 0.1721, 0.8352, 0.9993], ["Si", 0.0019, 0.9959, 0.9977], ["Si", 0.1692, 0.3333, 0.0005], ["Si", 0.3357, 0.663, 0.9999], ["Si", 0.3354, 0.1667, 0.0007], ["Si", 0.499, 0.4975, 0.0029], ["Si", 0.6674, 0.825, 0.9988], ["Si", 0.5065, 0.9983, 0.9998], ["Si", 0.6635, 0.3306, 0.9997], ["Si", 0.8309, 0.6616, 0.0007], ["Si", 0.8321, 0.164, 0.9977], ["C", 0.1701, 0.6672, 0.0134], ["C", 0.3372, 0.0007, 0.0138], ["C", 0.1664, 0.1642, 0.0132], ["C", 0.3333, 0.4979, 0.0151], ["C", 0.5026, 0.8292, 0.0134], ["C", 0.4995, 0.3317, 0.0149], ["C", 0.6668, 0.6624, 0.015], ["C", 0.8341, 0.9973, 0.0116], ["C", 0.6703, 0.1676, 0.0135], ["C", 0.8333, 0.4966, 0.0135], ["C", 0.0006, 0.8299, 0.013], ["C", 0.0002, 0.3311, 0.0126], ["Si", 0.1677, 0.6672, 0.0555], ["Si", 0.334, 0.0001, 0.0556], ["Si", 0.1661, 0.1658, 0.0555], ["Si", 0.3331, 0.4997, 0.0564], ["Si", 0.5006, 0.8324, 0.0554], ["Si", 0.4998, 0.3327, 0.0564], ["Si", 0.6667, 0.6662, 0.0563], ["Si", 0.8333, 0.9995, 0.0547], ["Si", 0.6679, 0.1671, 0.0554], ["Si", 0.8332, 0.4992, 0.0556], ["Si", 0.0002, 0.8328, 0.0553], ["Si", 0.9995, 0.3324, 0.0552], ["C", 0.1667, 0.5, 0.0697], ["C", 0.3333, 0.8333, 0.0697], ["C", 0.1667, 1.0, 0.0697], ["C", 0.3333, 0.3333, 0.0697], ["C", 0.5, 0.6667, 0.0697], ["C", 0.5, 0.1667, 0.0697], ["C", 0.6667, 0.5, 0.0697], ["C", 0.8333, 0.8333, 0.0697], ["C", 0.6667, 1.0, 0.0697], ["C", 0.8333, 0.3333, 0.0697], ["C", 0.0, 0.6667, 0.0697], ["C", 0.0, 0.1667, 0.0697], ["Si", 0.1667, 0.5, 0.1117], ["Si", 0.3333, 0.8333, 0.1117], ["Si", 0.1667, 1.0, 0.1117], ["Si", 0.3333, 0.3333, 0.1117], ["Si", 0.5, 0.6667, 0.1117], ["Si", 0.5, 0.1667, 0.1117], ["Si", 0.6667, 0.5, 0.1117], ["Si", 0.8333, 0.8333, 0.1117], ["Si", 0.6667, 1.0, 0.1117], ["Si", 0.8333, 0.3333, 0.1117], ["Si", 0.0, 0.6667, 0.1117], ["Si", 0.0, 0.1667, 0.1117], ["C", 0.1667, 0.6667, 0.1257], ["C", 0.3333, 0.0, 0.1257], ["C", 0.1667, 0.1667, 0.1257], ["C", 0.3333, 0.5, 0.1257], ["C", 0.5, 0.8333, 0.1257], ["C", 0.5, 0.3333, 0.1257], ["C", 0.6667, 0.6667, 0.1257], ["C", 0.8333, 0.0, 0.1257], ["C", 0.6667, 0.1667, 0.1257], ["C", 0.8333, 0.5, 0.1257], ["C", 0.0, 0.8333, 0.1257], ["C", 0.0, 0.3333, 0.1257], ["Si", 0.1667, 0.6667, 0.1676], ["Si", 0.3333, 0.0, 0.1676], ["Si", 0.1667, 0.1667, 0.1676], ["Si", 0.3333, 0.5, 0.1676], ["Si", 0.5, 0.8333, 0.1676], ["Si", 0.5, 0.3333, 0.1676], ["Si", 0.6667, 0.6667, 0.1676], ["Si", 0.8333, 0.0, 0.1676], ["Si", 0.6667, 0.1667, 0.1676], ["Si", 0.8333, 0.5, 0.1676], ["Si", 0.0, 0.8333, 0.1676], ["Si", 0.0, 0.3333, 0.1676], ["C", 1.0, 0.5, 0.1814], ["C", 0.1667, 0.8333, 0.1814], ["C", 0.0, 0.0, 0.1814], ["C", 0.1667, 0.3333, 0.1814], ["C", 0.3333, 0.6667, 0.1814], ["C", 0.3333, 0.1667, 0.1814], ["C", 0.5, 0.5, 0.1814], ["C", 0.6667, 0.8333, 0.1814], ["C", 0.5, 1.0, 0.1814], ["C", 0.6667, 0.3333, 0.1814], ["C", 0.8333, 0.6667, 0.1814], ["C", 0.8333, 0.1667, 0.1814], ["Si", 1.0, 0.5, 0.2235], ["Si", 0.1667, 0.8333, 0.2235], ["Si", 0.0, 0.0, 0.2235], ["Si", 0.1667, 0.3333, 0.2235], ["Si", 0.3333, 0.6667, 0.2235], ["Si", 0.3333, 0.1667, 0.2235], ["Si", 0.5, 0.5, 0.2235], ["Si", 0.6667, 0.8333, 0.2235], ["Si", 0.5, 1.0, 0.2235], ["Si", 0.6667, 0.3333, 0.2235], ["Si", 0.8333, 0.6667, 0.2235], ["Si", 0.8333, 0.1667, 0.2235], ["C", 0.1667, 0.6667, 0.2375], ["C", 0.3333, 0.0, 0.2375], ["C", 0.1667, 0.1667, 0.2375], ["C", 0.3333, 0.5, 0.2375], ["C", 0.5, 0.8333, 0.2375], ["C", 0.5, 0.3333, 0.2375], ["C", 0.6667, 0.6667, 0.2375], ["C", 0.8333, 0.0, 0.2375], ["C", 0.6667, 0.1667, 0.2375], ["C", 0.8333, 0.5, 0.2375], ["C", 0.0, 0.8333, 0.2375], ["C", 0.0, 0.3333, 0.2375], ["H", 0.1667, 0.6667, 0.2612], ["H", 0.3333, 0.0, 0.2612], ["H", 0.1667, 0.1667, 0.2612], ["H", 0.3333, 0.5, 0.2612], ["H", 0.5, 0.8333, 0.2612], ["H", 0.5, 0.3333, 0.2612], ["H", 0.6667, 0.6667, 0.2612], ["H", 0.8333, 0.0, 0.2612], ["H", 0.6667, 0.1667, 0.2612], ["H", 0.8333, 0.5, 0.2612], ["H", 0.0, 0.8333, 0.2612], ["H", 0.0, 0.3333, 0.2612], ["Mg", 0.9937, 0.171, 0.6697], ["O", 0.5947, 0.5127, 0.7497], ["O", 0.5108, 0.658, 0.918], ["O", 0.4902, 0.3516, 0.6947], ["Mg", 0.8295, 0.3577, 0.6737], ["O", 0.1722, 0.7096, 0.8447], ["O", 0.669, 0.5689, 0.8542], ["O", 0.3801, 0.2584, 0.8579], ["O", 0.4665, 0.1767, 0.9164], ["O", 0.4916, 0.5687, 0.8104], ["Mg", 0.1866, 0.8005, 0.8826], ["Ge", 0.4491, 0.1878, 0.6793], ["O", 0.5456, 0.8078, 0.8642], ["O", 0.3444, 0.354, 0.9199], ["Ge", 0.682, 0.6662, 0.9391], ["O", 0.626, 0.4933, 0.9187], ["Ge", 0.2866, 0.0232, 0.7361], ["O", 0.1587, 0.3227, 0.6457], ["Ge", 0.0997, 0.3735, 0.7242], ["O", 0.517, 0.999, 0.9649], ["O", 0.1871, 0.8362, 0.6428], ["O", 0.2322, 0.7551, 0.7795], ["O", 0.7023, 0.1389, 0.892], ["Ge", 0.8885, 0.8341, 0.6707], ["O", 0.8531, 0.9067, 0.8585], ["Ge", 0.3318, 0.5006, 0.9412], ["O", 0.0049, 0.7836, 0.6873], ["O", 0.3698, 0.0705, 0.8045], ["O", 0.7319, 0.0709, 0.7558], ["O", 0.1982, 0.4979, 0.9148], ["Ge", 0.2683, 0.6181, 0.774], ["O", 0.9031, 0.9845, 0.6967], ["Ge", 0.0576, 0.5347, 0.8333], ["O", 0.8677, 0.0952, 0.8184], ["Mg", 0.4854, 0.4441, 0.8808], ["Ge", 0.7358, 0.8686, 0.7155], ["O", 0.2903, 0.1854, 0.7496], ["O", 0.0196, 0.0072, 0.7891], ["O", 0.8916, 0.6073, 0.7534], ["Ge", 0.0468, 0.5154, 0.9274], ["O", 0.7618, 0.6838, 0.7989], ["O", 0.4925, 0.5043, 0.6449], ["O", 0.1966, 0.5133, 0.8083], ["Ge", 0.8263, 0.1631, 0.9223], ["O", 0.9951, 0.3768, 0.8529], ["O", 0.3212, 0.6552, 0.6447], ["Mg", 0.1236, 0.3404, 0.8809], ["O", 0.11, 0.949, 0.8373], ["O", 0.7832, 0.4847, 0.6986], ["O", 0.8256, 0.1721, 0.6464], ["Ge", 0.6172, 0.1047, 0.7311], ["O", 0.1079, 0.9972, 0.8985], ["Ge", 0.0942, 0.6998, 0.6694], ["O", 0.3335, 0.6413, 0.9636], ["O", 0.4406, 0.9128, 0.9073], ["Mg", 0.0028, 0.7957, 0.9412], ["O", 0.8202, 0.6585, 0.9639], ["Mg", 0.9236, 0.8005, 0.767], ["Mg", 0.2369, 0.8747, 0.8151], ["Ge", 0.3181, 0.4438, 0.8235], ["O", 0.0191, 0.9937, 0.9615], ["O", 0.3153, 0.4685, 0.8607], ["O", 0.9941, 0.53, 0.6466], ["O", 0.902, 0.5325, 0.8195], ["Mg", 0.3666, 0.9931, 0.9438], ["O", 0.438, 0.0053, 0.7444], ["Ge", 0.5292, 0.1942, 0.8192], ["O", 0.2649, 0.4179, 0.7076], ["O", 0.0047, 0.5122, 0.9643], ["O", 0.6274, 0.8351, 0.7992], ["O", 0.6001, 0.219, 0.856], ["Ge", 0.2257, 0.0927, 0.8641], ["O", 0.5922, 0.144, 0.6883], ["Ge", 0.5988, 0.6641, 0.7763], ["O", 0.9864, 0.9898, 0.645], ["Mg", 0.4074, 0.388, 0.7297], ["O", 0.6268, 0.9457, 0.7082], ["O", 0.9134, 0.353, 0.9123], ["O", 0.4928, 0.4934, 0.9651], ["Mg", 0.6486, 0.0067, 0.6668], ["O", 0.6633, 0.8631, 0.6441], ["O", 0.0563, 0.2309, 0.7502], ["Ge", 0.7344, 0.532, 0.8222], ["O", 0.6579, 0.1302, 0.8117], ["Ge", 0.5511, 0.8307, 0.9014], ["O", 0.3431, 0.1788, 0.9631], ["O", 0.8408, 0.7796, 0.9146], ["Ge", 0.7365, 0.472, 0.7362], ["O", 0.3669, 0.1567, 0.6442], ["O", 0.6684, 0.7954, 0.9632], ["O", 0.7133, 0.7257, 0.691], ["Ge", 0.5045, 0.3334, 0.9409], ["O", 0.1867, 0.342, 0.9637], ["Mg", 0.6535, 0.5155, 0.6705], ["O", 0.9609, 0.3032, 0.6983], ["O", 0.2539, 0.2941, 0.8002], ["Ge", 0.9057, 0.9518, 0.8973], ["Ge", 0.5136, 0.0973, 0.8872], ["O", 0.2963, 0.0501, 0.6977], ["O", 0.7378, 0.9502, 0.9134], ["Ge", 0.985, 0.0233, 0.8306], ["Mg", 0.0883, 0.6846, 0.7376], ["O", 0.821, 0.6809, 0.6437], ["O", 0.4234, 0.6245, 0.7585], ["O", 0.9839, 0.1482, 0.9086], ["O", 0.1011, 0.1694, 0.8539], ["O", 0.6417, 0.3325, 0.9638], ["Mg", 0.1602, 0.1672, 0.9394], ["O", 0.3312, 0.9964, 0.8696], ["O", 0.8342, 0.1662, 0.961], ["O", 0.0619, 0.6735, 0.9128], ["O", 0.1221, 0.5129, 0.749], ["O", 0.6724, 0.3508, 0.6454], ["Ge", 0.1488, 0.1736, 0.7729], ["Mg", 0.7896, 0.2089, 0.8496], ["Mg", 0.3203, 0.4959, 0.666], ["O", 0.1619, 0.6585, 0.6994], ["O", 0.7466, 0.8067, 0.7507], ["O", 0.1825, 0.8505, 0.963], ["Mg", 0.6481, 0.7429, 0.84], ["Ge", 0.7156, 0.0234, 0.7933], ["O", 0.6752, 0.2854, 0.744], ["O", 0.611, 0.3701, 0.8046], ["O", 0.1209, 0.8843, 0.7471]]}, "definitions": "The barrier for holes is the channel's valence edge less the insulator's, and that for electrons is the insulator's conduction edge less the channel's. By our own rule, the glass's valence edge passes over one filled level for every 20 anions, which in oxides usually puts it 0.2 to 0.7 eV under the highest, and with nitrogen can put it further. Its conduction edge passes over up to as many empty levels that are spread over fewer than ten atoms.", "run_times": ["r²SCAN and HSE06 on the channel's crystal (8 atoms): 8 s on 16 vCPUs (Intel Xeon).", "melt, quench and vibrations of the glass with PET-MAD, 6 runs (117 atoms): 1,031 to 1,097 s each on 4 vCPUs (Intel Xeon).", "r²SCAN relaxation of the glass in the DFT code, 6 runs (117 atoms): 153 to 381 s each on 16 vCPUs (AMD EPYC, Intel Xeon).", "levels of the glass in the DFT code, once with HSE06 and twice with dielectric-dependent PBE0, 6 runs (117 atoms): 289 to 491 s each on 16 vCPUs (AMD EPYC).", "melt and quench of the insulator on the channel with PET-MAD, 10 runs (292 atoms): 1,388 to 2,058 s each on 16 vCPUs (AMD EPYC).", "r²SCAN relaxation of the stack in the DFT code, 10 runs (388 atoms): 175 to 1,020 s each on 16 vCPUs (AMD EPYC, Intel Xeon)."]}